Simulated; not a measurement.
{"formula": "TlHgCl3", "space_group": "Pnma", "property": "relaxed structure and ground state", "method": {"name": "AM05", "program": "VASP 6.6.1", "in_general": "The crystal is relaxed with density functional theory in VASP, a plane-wave PAW code, using AM05, a GGA functional, with spin. DFT starts from a learned potential's guess (PET-MAD or PET-OMat) where that lies near the starting structure, and from the starting structure too where the guess goes far. A few collinear magnetic orders are tried wherever a moment survives, and the relaxation keeps the starting symmetry unless such an order lowers it. All this is at 0 K, for perfectly ordered crystals, without zero-point energy, spin–orbit coupling, a Hubbard U or long-range dispersion forces. VASP gives the energies, forces and stresses, and our own optimiser moves the atoms and the cell, with the stress corrected for the finite cutoff.", "caveats": ["Spin–orbit coupling, which is left out, may narrow this gap. In our tests on 202 insulators with thallium, pooled over methods from PBE and r²SCAN to hybrids and G₀W₀, it took 0.15 eV off the gap in the median, and up to 1.0."]}, "structure": {"cell": {"a": 10.037, "b": 4.489, "c": 14.434}, "sites": [["Tl", "4c", 0.0086, 0.25, 0.1436], ["Hg", "4c", 0.3324, 0.25, 0.9672], ["Cl", "4c", 0.2307, 0.25, 0.8223], ["Cl", "4c", 0.3462, 0.25, 0.5297], ["Cl", "4c", 0.4585, 0.25, 0.1024]], "relaxed_in": "AM05", "starting_structure": "a calculated one from the Materials Project", "before_relaxation": {"space_group": "Pnma", "cell": {"a": 9.248, "b": 4.37, "c": 14.073}, "sites": [["Tl", "4c", 0.048, 0.25, 0.1662], ["Hg", "4c", 0.3273, 0.25, 0.9534], ["Cl", "4c", 0.2277, 0.25, 0.7953], ["Cl", "4c", 0.3445, 0.25, 0.5162], ["Cl", "4c", 0.4571, 0.25, 0.1034]]}}, "values": {"volume_Å3_per_atom": 32.51, "density_g_per_cm3": 5.22, "band_gap_eV": 2.97, "least_direct_gap_eV": 2.98, "magnetic_order": "none"}, "notes_on_the_results": {"notes": ["Relaxed TlHgCl₃: space group Pnma, 20 atoms in the primitive cell, 32.51 Å³ per atom, 5.22 g/cm³", "Neighbours: Tl has 5 Cl (1 at 2.99, 2 at 3.14 and 2 at 3.32 Å) [1 more Cl at 3.70 Å]. Hg has 6 Cl (2 at 2.33, 2 at 3.01 and 2 at 3.23 Å, the nearest two 173° apart). Cl1 has 1 Hg at 2.33 Å and 2 Tl at 3.32 Å. Cl2 has 3 Tl (1 at 2.99 and 2 at 3.14 Å) and 2 Hg at 3.01 Å. Cl3 has 3 Hg (1 at 2.33 and 2 at 3.23 Å).", "The strongest bonds, judged by their lengths, form chains, and the shortest contact between those is Hg–Cl at 3.23 Å.", "DFT ends in this structure from a learned potential's guess, which lay near the starting structure.", "Elemental Cl couldn't be calculated in AM05, so there is no formation energy.", "Magnetism: no moments survive from a start with parallel spins.", "Band gap (AM05): 2.97 eV, indirect, from a point near k = (0.33, 0, 0) to the zone-boundary point k = (0.5, 0, 0.5). At their nearest, the two edges' k-points lie 0.24 Å⁻¹ apart. The least direct gap is 2.98 eV, at the zone-boundary point k = (0.5, 0, 0.5). Spin–orbit coupling, which is left out, may narrow this gap. In our tests on 202 insulators with thallium, pooled over methods from PBE and r²SCAN to hybrids and G₀W₀, it took 0.15 eV off the gap in the median, and up to 1.0. Here k is in the reciprocal axes of the conventional cell."]}, "run_times": {"this_calculation": ["VASP, AM05 single point (20 atoms, 12 k-points, spin-polarised, light settings): 3.3 min on 32 vCPUs (AMD EPYC).", "The learned potential PET-OMat, finite-difference Hessian to precondition DFT's relaxation, 3 runs (20 atoms): 9 to 14 s each on 4 vCPUs, summing to 34 s.", "VASP, AM05 relaxation, 3 runs (20 atoms): from 5.2 min (8 k-points, 4 steps) to 14 min (36 k-points, 3 steps) on 32 vCPUs (AMD EPYC), summing to 34 min.", "VASP, AM05 single point with band energies (20 atoms, 16 k-points, bands at 64 k-points): 7.2 min on 32 vCPUs (AMD EPYC).", "Together these used 24 vCPU-hours."]}}